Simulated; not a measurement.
{"formula": "Ba5In5O12", "space_group": "P-1", "property": "plasma frequency and Fermi velocity", "method": {"name": "r²SCAN", "program": "The DFT code and BoltzTraP2 26.3.1", "known_error": "In our tests on 28 metals, its plasma frequencies missed the measured ones by 13% in the median and were mostly too high, most of all in the magnets Fe and FeSn, at 1.7 and 2.6 times the measured."}, "notes": ["BoltzTraP2 interpolated the bands from 314 irreducible k-points. The sums over the Fermi surface are at 300 K, without spin–orbit coupling. The plasma frequency is Drude's, unscreened. All electrons are taken to have one mean free path λ, which isn't calculated. Correlations that make electrons heavier are left out."], "values": {"plasma_frequency_eV": 1.75, "rms_fermi_velocity_1e5_m_per_s": 5.07, "resistivity_times_mean_free_path_1e-16_ohm_m2": 85.6, "lowest_plasma_frequency_eV": 1.0, "highest_plasma_frequency_eV": 2.27, "resistivity_times_mean_free_path_along_best_axis_1e-16_ohm_m2": 55.9, "resistivity_times_mean_free_path_along_worst_axis_1e-16_ohm_m2": 242}, "structure": {"cell": {"a": 5.935, "b": 7.238, "c": 9.609, "alpha": 72, "beta": 72.67, "gamma": 88.44}, "sites": [["Ba", "1a", 0, 0, 0], ["Ba", "2i", 0.2008, 0.7876, 0.5995], ["Ba", "2i", 0.3901, 0.5988, 0.2009], ["In", "1c", 0, 0.5, 0], ["In", "2i", 0.1795, 0.2756, 0.6078], ["In", "2i", 0.4093, 0.0863, 0.2073], ["O", "1d", 0.5, 0, 0], ["O", "1g", 0, 0.5, 0.5], ["O", "2i", 0.0552, 0.9718, 0.2713], ["O", "2i", 0.1052, 0.4041, 0.7994], ["O", "2i", 0.3131, 0.2171, 0.3907], ["O", "2i", 0.3155, 0.6845, 0.9122], ["O", "2i", 0.4797, 0.1723, 0.6663]], "relaxed_in": "r²SCAN", "starting_structure": "a calculated one from the Materials Project"}, "ground_state": {"method": "r²SCAN", "program": "dft", "energy_above_hull_meV_per_atom": 76, "magnetic_order": "none"}, "notes_on_the_results": {"notes": ["The plasma frequency is 2.27 eV at 23° from [110], 1.73 at 13° from [1−10] and 1.00 at 5° from the normal to the ab plane, with a root mean square of 1.75. On their own k-mesh, these sums have 0.077 states per eV and atom at the Fermi level.", "The resistivity times λ is 55.9 × 10⁻¹⁶ Ω m² at 19° from [110], 76.7 at 8° from [1−10] and 242 at 4° from the normal to the ab plane, with a harmonic mean of 85.6.", "The remaining notes are on the crystal's structure and ground state.", "The ground state's Fermi level lies about 1.4 eV above a gap of about 0.8 eV, with 1 electron between them for every 22 atoms."]}, "run_times": {"this_property": ["r²SCAN single point with band energies, 3 runs (22 atoms, 140 k-points): from 30 s (bands at 314 k-points) to 77 s (bands at 320 k-points) on 16 vCPUs (AMD EPYC), summing to 2.3 min.", "BoltzTraP2, band interpolation and Boltzmann transport, 2 runs (22 atoms, 2 bands): 4 s (122 irreducible k-points) and 4 s (314 irreducible k-points) on 4 vCPUs (AMD EPYC).", "Together these used 37 vCPU-minutes."]}}